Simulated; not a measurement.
{"material": "amorphous Cu₆₆Ir₂₀Al₈Zr₆", "family": "amorphous metals", "design": {"base": "Cu", "second": "Al", "second_percent": 8, "third": "Ir", "third_percent": 20, "fourth": "Zr", "fourth_percent": 6}, "nominal_atomic_percent": {"Al": 8.0, "Cu": 66.0, "Ir": 20.0, "Zr": 6.0}, "method": "One cell of this glass, which learned potentials quenched from the melt and DFT then relaxed. One cell's values scatter about the glass's. So fast a quench leaves more disorder than a real glass has, and the composition may really crystallise or unmix. VASP then calculated the cells in r²SCAN at one k-point, without spin. A cell counts as relaxed if no force is over 0.15 eV/Å. A learned potential proposes how the ions follow a strain, and directions in which it slides are pinned. That can leave one cell's modulus a fifth too high. The moduli are Voigt's averages, an upper bound. Neighbours are counted within the mean of their solid-angle shells, and their means are over the atoms. The mean bond length averages each kind of bond's median. The formation energy is from the elements' crystals and molecules, whose runs had their own cutoff and k-meshes, with no correction.", "check_against_measurements": {"summary": "Against measurements on amorphous metals, this method's mean error, and its root-mean-square error in a change, were: density 3% high and 9% (31 cases); Young's modulus 9% low and 17% (58 cases, and 2 with no value). Over amorphous materials of all sorts, they were 1% high and 2% for 50 bond lengths, and 1% high and 13% for 53 coordination numbers. No formation energy or thermal conductivity was compared. Magnetisations were compared almost only for alloys rich in Fe, Co and Ni. The spins start parallel, so a dilute alloy can keep a moment here and really be no ferromagnet, as Co₄₅Y₅₅ did, with 0.12 T.", "properties": {"density": {"bar": "missed, with an error in a change of 9%, against a bar of 5.5% and 80% for predicting no change", "least_change_taken_as_resolved": "10%"}, "Young's modulus": {"bar": "missed, with an error in a change of 17% (20% among films), against a bar of 11% and 81% for predicting no change", "least_change_taken_as_resolved": "22%"}}}, "caution": "Some of these results are doubtful; see the notes after them.", "atoms_in_the_cell": {"Al": 8, "Cu": 66, "Ir": 20, "Zr": 6}, "density_g_per_cm3": 11.133, "mean_coordination": 12.14, "mean_bond_length_angstrom": 2.631, "formation_energy_ev_per_atom": -0.113, "failures": ["It gave no elastic constants. They came out unstable, which this method's noise can cause."], "structure_from_the_learned_potential": {"cubic_cell_side_angstrom": 10.944, "positions_angstrom": {"Al": [[10.586, 6.57, 0.154], [2.302, 9.008, 6.572], [2.873, 0.619, 2.179], [3.735, 5.731, 4.942], [10.753, 2.268, 0.44], [7.612, 8.98, 8.072], [0.802, 9.204, 2.587], [7.18, 3.031, 3.9]], "Cu": [[0.361, 0.199, 4.739], [4.244, 8.609, 4.828], [1.109, 5.253, 4.177], [1.348, 6.582, 6.135], [0.697, 1.772, 2.733], [9.903, 0.031, 2.356], [3.325, 9.065, 2.244], [0.064, 9.994, 7.261], [3.445, 3.721, 9.574], [4.929, 10.587, 3.38], [7.93, 9.096, 10.405], [4.767, 3.386, 5.183], [1.967, 6.889, 1.746], [8.525, 0.467, 8.359], [6.208, 0.371, 7.338], [6.167, 8.463, 3.041], [3.647, 8.521, 9.087], [7.674, 10.008, 1.607], [2.48, 3.898, 5.934], [10.285, 1.328, 6.65], [6.565, 9.751, 5.301], [3.792, 7.61, 0.341], [7.979, 1.162, 5.879], [10.66, 5.678, 8.747], [6.282, 0.956, 1.29], [0.011, 0.881, 9.048], [7.908, 7.615, 5.967], [1.218, 2.746, 7.694], [0.573, 2.763, 4.991], [1.891, 6.158, 10.23], [1.36, 8.474, 10.887], [9.204, 0.246, 10.78], [4.329, 1.091, 10.909], [5.461, 9.43, 0.849], [6.686, 4.848, 5.675], [5.272, 8.978, 7.292], [6.279, 6.722, 7.612], [9.503, 1.628, 4.1], [9.904, 7.715, 7.306], [5.252, 2.212, 9.017], [8.941, 9.939, 6.139], [5.958, 7.775, 9.903], [9.909, 6.201, 5.237], [8.519, 5.492, 7.248], [2.417, 10.049, 4.287], [5.413, 5.948, 0.753], [4.247, 6.946, 2.768], [0.133, 4.583, 6.626], [3.251, 10.025, 10.937], [7.398, 0.426, 3.535], [1.884, 0.584, 6.877], [0.929, 3.856, 9.835], [1.74, 10.125, 9.03], [5.049, 2.092, 2.964], [10.258, 9.241, 9.429], [2.42, 1.475, 9.323], [4.088, 10.879, 8.542], [5.692, 1.225, 5.137], [3.301, 5.03, 0.764], [3.848, 2.073, 7.073], [2.163, 5.167, 8.017], [4.925, 3.274, 0.739], [4.218, 6.1, 9.402], [4.09, 10.699, 6.067], [5.828, 6.958, 5.039], [2.17, 7.556, 4.029]], "Ir": [[9.355, 4.3, 10.847], [6.358, 10.858, 9.786], [9.886, 8.835, 0.98], [3.766, 6.99, 6.997], [5.39, 4.794, 3.16], [0.109, 8.637, 5.072], [4.755, 4.51, 7.5], [0.825, 4.65, 1.395], [1.25, 7.732, 8.397], [7.844, 6.14, 3.701], [0.905, 0.001, 0.583], [8.496, 6.854, 9.397], [6.964, 2.968, 7.342], [2.895, 1.553, 4.599], [10.589, 6.82, 2.811], [9.02, 3.604, 5.597], [8.611, 2.062, 1.73], [2.358, 2.533, 0.676], [7.151, 4.189, 1.383], [7.485, 2.266, 10.288]], "Zr": [[7.869, 6.81, 1.147], [9.705, 4.226, 2.937], [2.854, 3.648, 3.031], [9.358, 3.13, 8.482], [8.859, 8.688, 3.65], [6.694, 4.741, 9.553]]}}, "structure_relaxed_by_dft": {"cubic_cell_side_angstrom": 10.95, "positions_angstrom": {"Al": [[10.555, 6.586, 0.197], [2.338, 9.046, 6.585], [2.857, 0.642, 2.207], [3.841, 5.716, 4.978], [10.793, 2.23, 0.353], [7.644, 8.982, 8.17], [0.825, 9.146, 2.615], [7.156, 3.007, 3.903]], "Cu": [[0.397, 0.253, 4.719], [4.303, 8.715, 4.814], [1.09, 5.314, 4.138], [1.344, 6.587, 6.141], [0.672, 1.919, 2.705], [9.958, 0.021, 2.411], [3.343, 9.064, 2.266], [0.089, 9.973, 7.294], [3.473, 3.68, 9.532], [5.098, 10.559, 3.148], [7.911, 9.036, 10.517], [4.754, 3.342, 5.211], [1.949, 6.851, 1.815], [8.475, 0.503, 8.322], [6.146, 0.487, 7.311], [6.22, 8.36, 3.045], [3.705, 8.542, 9.111], [7.678, 10.023, 1.656], [2.452, 3.977, 5.917], [10.244, 1.317, 6.631], [6.609, 9.787, 5.307], [3.785, 7.59, 0.375], [7.947, 1.172, 5.842], [10.685, 5.716, 8.784], [6.324, 1.003, 1.229], [10.92, 0.855, 9.032], [7.919, 7.658, 6.063], [1.191, 2.775, 7.666], [0.541, 2.802, 5.026], [1.85, 6.154, 10.251], [1.334, 8.467, 10.933], [9.212, 0.213, 10.745], [4.319, 1.085, 10.885], [5.505, 9.41, 0.82], [6.624, 4.867, 5.644], [5.308, 9.027, 7.296], [6.271, 6.722, 7.675], [9.515, 1.683, 4.083], [9.979, 7.678, 7.297], [5.301, 2.199, 9.013], [8.972, 9.949, 6.209], [5.974, 7.73, 9.952], [9.934, 6.243, 5.237], [8.512, 5.497, 7.242], [2.454, 10.098, 4.28], [5.431, 5.917, 0.782], [4.247, 6.912, 2.782], [0.072, 4.613, 6.635], [3.255, 10.008, 0.025], [7.458, 0.474, 3.518], [1.846, 0.598, 6.893], [0.93, 3.848, 9.817], [1.734, 10.125, 9.077], [5.01, 2.099, 2.905], [10.212, 9.144, 9.407], [2.344, 1.478, 9.355], [4.068, 10.919, 8.568], [5.648, 1.16, 5.016], [3.302, 5.045, 0.75], [3.754, 2.148, 7.153], [2.177, 5.188, 8.024], [4.906, 3.274, 0.699], [4.207, 6.1, 9.426], [4.063, 10.777, 6.101], [5.84, 7.054, 5.143], [2.251, 7.583, 4.095]], "Ir": [[9.349, 4.269, 10.908], [6.353, 10.783, 9.738], [9.91, 8.902, 0.996], [3.765, 7.031, 7.003], [5.438, 4.788, 3.158], [0.169, 8.68, 5.081], [4.78, 4.566, 7.501], [0.829, 4.617, 1.406], [1.301, 7.743, 8.415], [7.869, 6.191, 3.776], [0.937, 10.941, 0.617], [8.484, 6.813, 9.408], [7.005, 3.001, 7.332], [2.842, 1.609, 4.601], [10.526, 6.833, 2.793], [8.968, 3.641, 5.563], [8.696, 2.044, 1.692], [2.366, 2.569, 0.688], [7.145, 4.101, 1.381], [7.534, 2.224, 10.241]], "Zr": [[7.911, 6.75, 1.198], [9.666, 4.265, 2.932], [2.88, 3.703, 3.067], [9.387, 3.157, 8.471], [8.883, 8.715, 3.704], [6.718, 4.717, 9.542]]}}, "notes_on_the_results": {"known_limit": "A later test found that the cells of amorphous Cu₆₆Ir₂₀Al₈Zr₆ have partly unmixed. On average, Cu is 81% of the atoms in a cell's richer half and 49% in the other, where a random mix would give about 74% and 58%. The means over the cells may therefore depend on their size, and needn't be a uniform film's. This method's moduli of metallic glasses are probably too high for r²SCAN, because DFT's stresses are taken along the ions' moves that a learned potential proposes. "}, "run_times": ["melt and quench on the learned potential PET-MAD-S 1.6 (with VASP's single points, to correct its pressure), 6 runs (100 atoms): 6,209 to 14,435 s each on 4 vCPUs (AMD EPYC).", "r²SCAN relaxation in VASP, 6 runs (100 atoms): 825 to 2,713 s each on 16 vCPUs (AMD EPYC, Intel Xeon).", "r²SCAN elastic constants in VASP, 5 runs (100 atoms): 1,253 to 1,588 s each on 16 vCPUs (AMD EPYC, Intel Xeon).", "r²SCAN elastic constants in VASP, with no result: 2,036 s on 16 vCPUs (AMD EPYC)."]}